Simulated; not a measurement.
{"formula": "BaAu2", "space_group": "P6/mmm", "property": "Seebeck coefficient against doping and temperature", "of": {"carriers": "holes"}, "method": {"name": "Boltzmann equation at a constant relaxation time, on HSE06's bands with spin–orbit coupling, as our own script fitted them to its levels and r²SCAN's", "program": "The DFT code and BoltzTraP2 26.3.1", "known_error": "In our tests on five undoped semimetals at 300 K, it had the wrong sign in two, and missed the measured coefficients by 8 to 79 μV/K, while it gave another, Fe₂VAl, a false gap of about 1 eV. In later tests with the DFT code on ScAs and WSi₂, whose bands overlap by over 1 eV, it had the right signs, and missed their small coefficients by up to 7 μV/K. Our only test on a doped crystal whose bands overlap by over 0.1 eV in r²SCAN was Cu₃SbSe₄, which is really a semiconductor, and there it missed measured coefficients by up to 370 μV/K."}, "notes": ["Each mass is that of one parabolic band with as many holes and the same conductivity or Seebeck coefficient. Those are of the holes alone, and count the undoped crystal's own among them.", "The values without an axis are for grains of all orientations side by side.", "While one sign of carrier conducts, the coefficient depends on how the relaxation time changes with energy, and not on its length. The second set of values has scattering in proportion to the density of states, which in doped crystals missed measurements by more, nearly always falling short, and sometimes had the wrong sign. Among undoped semimetals it had the measured sign in CoSi, NbP, NbAs, TaAs and ScAs, but on r²SCAN's bands not in Fe₂VAl.", "Doping only moves the Fermi level in the static crystal's bands, which is crude at 10²¹ per cm³. Phonon drag and polarons are left out, and whether the crystal can be so doped or so heated isn't calculated."], "caution": "Some of these results are doubtful; see the notes after them.", "values": {"net_doping_per_cm3": [1e+18, 1e+19, 1e+20, 1e+21], "seebeck_coefficient_microvolt_per_K": {"300 K": [-6, -6, -5, -6], "600 K": [-12, -12, -11, -12], "900 K": [-16, -16, -16, -15]}, "seebeck_coefficient_with_scattering_by_density_of_states_microvolt_per_K": {"300 K": [8, 8, 8, 2], "600 K": [14, 14, 13, 4], "900 K": [17, 17, 16, 7]}, "seebeck_coefficient_by_axis_microvolt_per_K": {"a": {"300 K": [-6, -6, -5, -6], "600 K": [-11, -11, -11, -12], "900 K": [-16, -16, -16, -15]}, "c": {"300 K": [-7, -7, -7, -5], "600 K": [-12, -12, -12, -10], "900 K": [-17, -17, -17, -15]}}, "conductivity_over_relaxation_time_1e18_per_ohm_m_s": {"300 K": [380, 380, 380, 350], "600 K": [380, 380, 380, 350], "900 K": [380, 380, 380, 350]}, "conductivity_over_relaxation_time_by_axis_1e18_per_ohm_m_s": {"a": {"300 K": [460, 460, 460, 420], "600 K": [460, 460, 460, 420], "900 K": [460, 460, 460, 420]}, "c": {"300 K": [230, 230, 220, 210], "600 K": [230, 230, 220, 210], "900 K": [230, 230, 220, 210]}}, "undoped_seebeck_coefficient_microvolt_per_K": {"300 K": -6, "600 K": -12, "900 K": -16}, "undoped_seebeck_coefficient_with_scattering_by_density_of_states_microvolt_per_K": {"300 K": 8, "600 K": 14, "900 K": 17}, "undoped_seebeck_coefficient_by_axis_microvolt_per_K": {"a": {"300 K": -6, "600 K": -11, "900 K": -16}, "c": {"300 K": -7, "600 K": -12, "900 K": -17}}, "undoped_conductivity_over_relaxation_time_1e18_per_ohm_m_s": {"300 K": 380, "600 K": 380, "900 K": 380}, "undoped_conductivity_over_relaxation_time_by_axis_1e18_per_ohm_m_s": {"a": {"300 K": 460, "600 K": 460, "900 K": 460}, "c": {"300 K": 230, "600 K": 230, "900 K": 230}}, "undoped_carriers_of_each_sign_per_cm3": {"300 K": 2e+21, "600 K": 2e+21, "900 K": 2e+21}, "fermi_level_below_the_valence_band_top_eV": {"300 K": [1.42, 1.42, 1.43, 1.54], "600 K": [1.43, 1.43, 1.44, 1.55], "900 K": [1.44, 1.44, 1.45, 1.56]}, "conductivity_mass_in_electron_masses": {"300 K": [0.36, 0.36, 0.36, 0.39], "600 K": [0.36, 0.36, 0.36, 0.39], "900 K": [0.37, 0.37, 0.37, 0.39]}, "seebeck_mass_in_electron_masses": {"300 K": [0.31, 0.31, 0.32, 0.4], "600 K": [0.35, 0.35, 0.35, 0.42], "900 K": [0.38, 0.38, 0.39, 0.47]}, "overlap_of_these_bands_eV": 2.55}, "structure": {"cell": {"a": 4.841, "c": 4.196}, "sites": [["Ba", "1a", 0, 0, 0], ["Au", "2d", "1/3", "2/3", 0.5]], "relaxed_in": "r²SCAN", "starting_structure": "a measured one from the Crystallography Open Database"}, "ground_state": {"method": "r²SCAN", "program": "dft", "energy_above_hull_meV_per_atom": 0, "magnetic_order": "none"}, "notes_on_the_results": {"notes": ["The bands are r²SCAN's, corrected by a fit to HSE06's own levels at 51 k-points. Near the edges the fit misses a point that is left out of it by about 4 meV, on average.", "The bands have an overlap of 2.55 eV, against an overlap of 2.24 eV in r²SCAN with spin–orbit coupling. A narrow gap or an overlap can change much with the method, and these results with it.", "Within 0.3 eV of their top, the valence bands have maxima at a point near k = (0.01, 0, 0.18) (2 valleys). Here k is in the reciprocal axes of the conventional cell. Valleys with a barrier of under 15 meV between them count as one.", "BoltzTraP2 interpolated the bands from 805 k-points that symmetry leaves distinct, and misses further points in and around the overlap by about 4 meV.", "If the real crystal has a gap, even HSE06 may leave it too narrow or closed, since the structure was relaxed without one, which can move the bonds that set it.", "The undoped crystal's own electrons and holes change the coefficient by 10 μV/K or more up to 10²¹ per cm³ at 300 K, up to 10²¹ at 600 K and up to 10²¹ at 900 K, and the second set's often at heavier doping and lower temperature too. Those values, of which some even have their sign reversed, hang on the overlap, and on giving electrons and holes the same relaxation time.", "The undoped values hang on the overlap, and the coefficient above all on the assumption that electrons and holes have the same relaxation time. At 300, 600 and 900 K the two sets disagree even in its sign, so the bands alone don't settle it.", "No doping that was calculated gives the coefficient the carriers' own sign, so they have no power factor."]}, "run_times": {"this_property": ["r²SCAN+SOC single point with band energies, 5 runs (3 atoms, 810 k-points): from 16 s (bands at 2 k-points) to 25 s (bands at 50 k-points) on 4 vCPUs (AMD EPYC), summing to 97 s.", "r²SCAN+SOC single point with band energies, 5 runs (3 atoms, 810 k-points): from 13 s (bands at 139 k-points) to 24 s (bands at 257 k-points) on 16 vCPUs (AMD EPYC), summing to 90 s.", "Gaussian-process model of a hybrid's correction to the bands, 3 runs: 2 s each on 4 vCPUs (AMD EPYC), summing to 6 s.", "HSE06+SOC single point with band energies, 2 runs (3 atoms, 5×5×5 k-mesh, light settings): 3.4 min (bands at 16 k-points) and 4.1 min (bands at 20 k-points) on 16 vCPUs (AMD EPYC).", "BoltzTraP2, band interpolation and Boltzmann transport (3 atoms, 4 bands, 805 irreducible k-points): 62 s on 4 vCPUs (AMD EPYC).", "BoltzTraP2, band interpolation and search for valleys (3 atoms, 4 bands, 805 irreducible k-points): 58 s on 4 vCPUs (AMD EPYC).", "Together these used 2.6 vCPU-hours."]}}